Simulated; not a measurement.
{"title": "an adsorbed W atom taking I from the terrace, and leaving as WI, on W(110) with 1 I on the cell's terrace", "sort": "a metal adatom's uptake of a ligand, and its desorption", "process": "chemical etching, by neutral molecules or atoms in a vacuum, with no ions, light or solvent", "equation": "*W + *I → WI(g)", "notation": "A star marks an atom or group that is bound to the metal, and (g) one molecule in the gas. The adatom is written with every ligand that touches it, whether or not that also touches the terrace.", "surface": "W(110), with one W adatom as *W, and 1 further I on the terrace in each cell (0.9 per nm²). A learned potential relaxed 240 arrangements, and DFT 3 of the lowest that have just those ligands on the adatom, a further I near it and a whole terrace. The lowest that kept those ligands and the terrace in DFT is used, and another form may be lower.", "series": [{"series": "A metal's adatom takes a ligand from the terrace and desorbs (the element that it takes: I; the atoms of that element that it already has: 0; its other ligands, which are O atoms: 0; the atoms of that element on the cell's terrace: 1)", "what_changes": "the metal and its face", "here": "W on W(110)"}, {"series": "A metal's adatom takes a ligand from the terrace and desorbs (the metal and its face: W on W(110); the atoms of that element that it already has: 0; its other ligands, which are O atoms: 0; the atoms of that element on the cell's terrace: 1)", "what_changes": "the element that it takes", "here": "I"}, {"series": "A metal's adatom takes a ligand from the terrace and desorbs (the metal and its face: W on W(110); the element that it takes: I; its other ligands, which are O atoms: 0; the atoms of that element on the cell's terrace: 1)", "what_changes": "the atoms of that element that it already has", "here": 0}], "method": {"slab": "The slab was cut from the bulk crystal, with 4 atomic layers. The lowest 2 are held at the bulk's places. For this record DFT relaxed all but the 32 held atoms of the slab's 66 (W₆₅I), in a periodic cell of 10.95 by 10.95 Å at 109° (1.13 nm²) that is 25 Å high.", "dft": "Plane-wave PAW DFT, with a cutoff of 510 eV (around which the plane waves fade out), a 3×3 mesh of k-points centred on Γ, Gaussian smearing of 0.2 eV and a dipole correction. Each gas is one molecule in a box, at the same cutoff. Structures were converged on r²SCAN+rVV10's own forces, to 0.03 eV/Å unless a doubt says otherwise, by our optimiser, in which a learned potential only chooses the next point. Each energy is then a single point with a search for lower electronic states, magnetic ones included. The values in rev-vdW-DF2 and RPBE are such single points on r²SCAN+rVV10's structures, and not those methods' own minima or saddles. RPBE has no dispersion term, so can put a state that dispersion binds, as it does a large adsorbed molecule, far too high.", "search": "Paths were searched with the potential PET-MAD (PET-MAD-S 1.6, learned from r²SCAN without spin), with D3(BJ) added. From 2 choices of reacting atoms it relaxed 99 poses with the bonds half made, tried to climb from 5 of them to saddles, and drove the bonds from 10 other starts, and found 15 paths, repeats included. The choices were of these sorts: with I pulled along the terrace; with I pulled off the terrace. 5 of the lowest paths were then tried in DFT. The record gives the lowest, preferring those without side reactions. Each saddle has a negative curvature in DFT, and was followed down on both sides. A lower path, or another reaction altogether, may exist. Beside those counts, a second search from 23 new starts, with another learned potential, offered DFT two further paths. The path leaves out a move of over 1 Å on the terrace. So a learned potential tried 154 hops, turns and uptakes, in search of a whole route, with any minima that the terrace's symmetry or an exchange of like atoms relates taken as one. DFT sized 3 routes, by a few steps of relaxation at new minima, and across the proposed modes of new saddles.", "zero_point_terms": "They are harmonic, from the vibrations of 9 atoms at and around the reacting bonds, with all the others held.", "warnings": "The optimiser's points go through the program's interface for dynamics, which can warn of a trajectory's energy whenever the search jumps to an unrelated structure. A real change of electronic state at a given structure shows against its single point, and is then listed as a doubt."}, "known_errors": ["This sort of step hasn't been checked against measurements. In a related check of 14 measured bonds of H, O, Cl and I atoms to metals, r²SCAN+rVV10 overbound by a mean 12% (28% in the four with a halogen), where RPBE erred by 5%.", "In 25 such steps whose site and path were searched again, from other seeds and harder, the barrier moved by a mean 0.09 eV (16%). It fell by 0.1 to 0.2 eV in four, and rose by 0.1 to 0.5 eV in six. ", "Energies are electronic ones, extrapolated to no smearing, with no zero-point, thermal or entropy terms and no spin–orbit coupling. They hold for this slab and coverage, and the slab's size wasn't varied for this case.", "The adatom stands for one that a step edge, an ion or earlier etching has supplied, and the cost of making it isn't included. Real metals often etch through a thicker reacted layer, or as dimers and trimers, which weren't calculated."], "doubts": ["The leaving molecule has an open shell, for which semilocal DFT without spin–orbit coupling is less sure. That bears only on the energies to the gas."], "reacting_bonds": {"mechanism_searched": "The adatom binds one more I, which may also stay bound to the terrace. The path ends at the adsorbed WI, if that has a minimum, and the desorption is then given only as an energy.", "bonds_to_form": ["W65–I66"], "bonds_free_to_break_or_stay": ["W63–I66", "W59–I66"]}, "outcome": "Two saddles were found on the path. The step's largest rise is from the surface before the step to the products apart. The path's end is barely a minimum, and would hardly last. The barrier counts from before a move of 1.1 Å to the path's start, whose own saddle wasn't located. The record shows the path only as far as its first product. At the path's end the new ligand is on 1 terrace atom.", "values": [{"quantity": "barrier", "definition": "The energy of saddle 2 less that of the surface before the step. It's the path's largest rise from a minimum to a later saddle. The path itself starts 0.05 eV above the latter, and no saddle between those two was converged.", "eV": {"r²SCAN+rVV10": 0.44, "rev-vdW-DF2": 0.4, "RPBE": 0.33}, "agreement": "The slab's 2 methods with dispersion span 0.04 eV, or 9% of r²SCAN+rVV10's value.", "zero_point_term_to_add_eV": {"r²SCAN+rVV10": -0.01}}, {"quantity": "reverse barrier", "definition": "The energy of saddle 2 less that of the path's end. It's the largest such rise on the way back from the path's end, from a minimum that has the new bond, and before any clearly lower one that lacks it.", "eV": {"r²SCAN+rVV10": 0.0, "rev-vdW-DF2": 0.0, "RPBE": 0.02}, "agreement": "The slab's 2 methods with dispersion span 0.00 eV.", "zero_point_term_to_add_eV": {"r²SCAN+rVV10": 0.0}}, {"quantity": "largest rise", "definition": "Each method's own largest rise from one state to a later one, between the reactants and the products, among the states that it calculated. In r²SCAN+rVV10 it's from the surface before the step to the products apart.", "eV": {"r²SCAN+rVV10": 7.65, "rev-vdW-DF2": 7.84, "RPBE": 6.42}, "agreement": "The slab's 2 methods with dispersion span 0.19 eV, or 2% of r²SCAN+rVV10's value.", "zero_point_term_to_add_eV": {"r²SCAN+rVV10": -0.04}}, {"quantity": "reaction energy", "definition": "The energy of the products apart less that of the surface before the step. It's negative where the step releases energy. The surface after was relaxed from this path's end, and may not be in its lowest form.", "eV": {"r²SCAN+rVV10": 7.65, "rev-vdW-DF2": 7.84, "RPBE": 6.42}, "agreement": "The slab's 2 methods with dispersion agree on the sign, and span 0.19 eV, or 2% of r²SCAN+rVV10's value. RPBE, without dispersion, has the same sign as r²SCAN+rVV10.", "zero_point_term_to_add_eV": {"r²SCAN+rVV10": -0.04}}, {"quantity": "reaction energy before anything leaves", "definition": "The energy of the path's end less that of the surface before the step. The path's end may not be the adsorbed product's lowest form.", "eV": {"r²SCAN+rVV10": 0.44, "rev-vdW-DF2": 0.4}, "zero_point_term_to_add_eV": {"r²SCAN+rVV10": -0.01}}, {"quantity": "desorption energy of what leaves", "definition": "The energy of the products apart less that of the path's end. It includes the surface's relaxation afterwards, and no barrier to it was searched for. The path's end may not be the adsorbed product's lowest form.", "eV": {"r²SCAN+rVV10": 7.21, "rev-vdW-DF2": 7.45, "RPBE": 6.11}, "agreement": "The slab's 2 methods with dispersion agree on the sign, and span 0.24 eV, or 3% of r²SCAN+rVV10's value. RPBE, without dispersion, has the same sign as r²SCAN+rVV10.", "zero_point_term_to_add_eV": {"r²SCAN+rVV10": -0.03}}], "rate_constants": {"about": "log₁₀ of rates in s⁻¹ over one saddle at one site, by harmonic transition-state theory. Each takes its method's energies, and r²SCAN+rVV10's quantum vibrations of the atoms that the zero-point terms cover, with those under 50 cm⁻¹ raised to that. The spread is that of the methods with dispersion. It isn't the whole error, since tunnelling, other paths, anharmonic motion and the other atoms' entropy are left out. None is given where a barrier is too low for the theory, or from a molecule that the method binds by under 3kT. They haven't been checked against measurements, and aren't rates of growth or etching.", "tables": [{"of": "From the surface before the step over saddle 2. The products lie above this saddle, so the whole step can be far slower.", "rates": [{"celsius": 25, "log10_per_second": {"r²SCAN+rVV10": 5.0, "rev-vdW-DF2": 5.7, "RPBE": 6.8}, "spread_in_decades": 0.7}, {"celsius": 250, "log10_per_second": {"r²SCAN+rVV10": 8.2, "rev-vdW-DF2": 8.6, "RPBE": 9.2}, "spread_in_decades": 0.4}, {"celsius": 600, "log10_per_second": {"r²SCAN+rVV10": 9.9, "rev-vdW-DF2": 10.1, "RPBE": 10.5}, "spread_in_decades": 0.2}]}]}, "notes": ["A separate search found no form of the adsorbed product that lies more than 0.05 eV below the path's end in r²SCAN+rVV10."], "states": {"about": "All of these are r²SCAN+rVV10's, unless a key names another method. An atom's number is its place in the cell, and a bonded neighbour is any atom within about 1.3 times the sum of the covalent radii, which at a saddle can be a mere contact. Energies count from the surface before the step, with any arriving gas far away. An imaginary wavenumber is from DFT's curvature along a direction that the optimiser's model gave, so its size is a lower limit. Atoms' moments are Hirshfeld's. Where a molecule has no bound empty level, its LUMO is a state of its box. A d band's centre is taken from 10 eV below the Fermi level to 5 eV above. The dipole is the whole cell's, and is positive where its positive end is on top.", "in_order": [{"state": "the surface before the step", "is": "a minimum", "energy_eV": 0.0, "lengths_Å": {"W65–I66": 5.15, "W63–I66": 2.85, "W59–I66": 2.83}, "bonded_neighbours_Å": {"W59": "10 W at 2.69 to 3.18, I66 2.83", "W63": "10 W at 2.68 to 3.18, I66 2.85", "W65": "W61 2.45, W50 2.45, W49 2.75, W62 2.79", "I66": "W59 2.83, W58 2.85, W63 2.85"}, "bader_charges_e": {"W59": 0.07, "W63": 0.03, "W65": -0.23, "I66": -0.42}, "work_function_eV": 4.18, "d_band_centres_from_the_fermi_level_eV": {"W59": -0.32, "W63": -0.32, "W65": 0.09}, "dipole_e_Å": 0.56}, {"state": "the path's start", "is": "a minimum", "energy_eV": 0.05, "lengths_Å": {"W65–I66": 4.19, "W63–I66": 2.84, "W59–I66": 3.57}, "other_bonds_since_the_reactants": "W62–I66 formed"}, {"state": "saddle 1", "is": "a saddle", "energy_eV": 0.38, "lengths_Å": {"W65–I66": 3.59, "W63–I66": 2.84, "W59–I66": 4.32}, "angles_deg": {"W63–I66–W65": 105, "W59–I66–W65": 124}, "imaginary_wavenumber_per_cm": 37, "bonded_neighbours_Å": {"W59": "10 W at 2.67 to 3.17", "W63": "10 W at 2.70 to 3.19, I66 2.84", "W65": "W61 2.44, W50 2.45, W49 2.74, W62 2.80", "I66": "W63 2.84, W62 2.85"}, "bader_charges_e": {"W59": -0.05, "W63": 0.07, "W65": -0.16, "I66": -0.44}, "work_function_eV": 4.37, "dipole_e_Å": 0.44, "other_bonds_since_the_reactants": "W62–I66 formed, and W58–I66 parted"}, {"state": "intermediate 1", "is": "a minimum", "energy_eV": 0.2, "lengths_Å": {"W65–I66": 3.49, "W63–I66": 2.82, "W59–I66": 4.75}, "bonded_neighbours_Å": {"W59": "10 W at 2.67 to 3.17", "W63": "10 W at 2.68 to 3.19, I66 2.82", "W65": "W61 2.44, W50 2.45, W49 2.76, W62 2.78", "I66": "W63 2.82, W51 2.90, W62 2.95"}, "bader_charges_e": {"W59": -0.06, "W63": 0.06, "W65": -0.18, "I66": -0.43}, "work_function_eV": 4.26, "dipole_e_Å": 0.51, "other_bonds_since_the_reactants": "W51–I66 and W62–I66 formed, and W58–I66 parted"}, {"state": "saddle 2", "is": "a saddle", "energy_eV": 0.44, "lengths_Å": {"W65–I66": 2.9, "W63–I66": 3.45, "W59–I66": 4.74}, "angles_deg": {"W63–I66–W65": 100, "W59–I66–W65": 122}, "imaginary_wavenumber_per_cm": 17, "bonded_neighbours_Å": {"W59": "10 W at 2.67 to 3.17", "W63": "10 W at 2.69 to 3.19", "W65": "W50 2.45, W61 2.46, W62 2.65, W49 3.00, I66 2.90", "I66": "W62 2.84, W65 2.90"}, "bader_charges_e": {"W59": -0.06, "W63": -0.03, "W65": -0.01, "I66": -0.44}, "work_function_eV": 4.53, "dipole_e_Å": 0.34, "other_bonds_since_the_reactants": "W62–I66 formed, and W58–I66 parted"}, {"state": "the path's end", "is": "a minimum", "energy_eV": 0.44, "lengths_Å": {"W65–I66": 2.85, "W63–I66": 3.74, "W59–I66": 4.87}, "bonded_neighbours_Å": {"W59": "10 W at 2.67 to 3.17", "W63": "10 W at 2.68 to 3.18", "W65": "W61 2.46, W50 2.46, W62 2.68, W49 2.96, I66 2.85", "I66": "W62 2.85, W65 2.85"}, "bader_charges_e": {"W59": -0.06, "W63": -0.04, "W65": 0.01, "I66": -0.44}, "work_function_eV": 4.57, "other_bonds_since_the_reactants": "W62–I66 formed, and W58–I66 parted"}, {"state": "the surface after the step", "is": "a minimum", "bonded_neighbours_Å": {"W59": "10 W at 2.68 to 3.16", "W63": "10 W at 2.68 to 3.16"}, "bader_charges_e": {"W59": -0.06, "W63": -0.06}, "work_function_eV": 4.99, "dipole_e_Å": 0.06}, {"state": "the leaving gas", "is": "a molecule of WI", "lengths_Å": {"W65–I66": 2.6}, "bonded_neighbours_Å": {"W65": "I66 2.60", "I66": "W65 2.60"}, "bader_charges_e": {"W65": 0.44, "I66": -0.44}, "moments_muB": {"molecule": 5.0, "W65": 4.85, "I66": 0.15}, "homo_lumo_gap_eV": {"r²SCAN+rVV10": 1.56}}]}, "structures": {"about": "Positions in Å of the reacting groups and the atoms that hold them, with the vacuum along +z. The minima and saddles are r²SCAN+rVV10's. The slab is periodic in its plane, so two bonded atoms may be printed a cell apart.", "the path's start": "W49 3.62 5.18 12.76; W50 2.76 7.78 12.65; W58 -2.74 7.73 12.67; W59 -3.68 10.35 12.66; W61 0.89 5.14 12.65; W62 0.07 7.70 12.79; W63 -0.90 10.34 12.67; W65 1.94 6.37 14.49; I66 -1.46 8.77 14.97", "saddle 1": "W49 3.62 5.19 12.77; W50 2.77 7.78 12.63; W58 -2.74 7.74 12.63; W59 -3.66 10.32 12.63; W61 0.90 5.14 12.65; W62 0.03 7.69 12.77; W63 -0.93 10.33 12.70; W65 1.88 6.44 14.47; I66 -0.40 9.11 15.21", "saddle 2": "W49 3.63 5.18 12.74; W50 2.76 7.76 12.64; W58 -2.76 7.74 12.64; W59 -3.65 10.32 12.64; W61 0.90 5.15 12.66; W62 0.00 7.73 12.76; W63 -0.92 10.33 12.67; W65 1.66 6.60 14.50; I66 -0.39 8.41 15.49", "the path's end": "W49 3.63 5.18 12.75; W50 2.75 7.76 12.65; W58 -2.75 7.75 12.65; W59 -3.65 10.32 12.63; W61 0.90 5.14 12.65; W62 0.01 7.74 12.78; W63 -0.92 10.33 12.65; W65 1.68 6.55 14.50; I66 -0.50 8.04 15.57"}, "run_times": ["search for an adatom's site with the learned potential PET-MAD and D3(BJ), 2 runs (66 atoms): 189 to 256 s each on 16 vCPUs (AMD EPYC).", "r²SCAN+rVV10 relaxation, with the learned potential PET-MAD choosing the steps, 13 runs (64 to 66 atoms): 131 to 774 s each on 16 vCPUs (AMD EPYC, Intel Xeon).", "r²SCAN+rVV10 single point, with a search for lower electronic states, 27 runs (64 to 66 atoms): 578 to 2,101 s each on 16 vCPUs (AMD EPYC, AMD EPYC 9755, Intel Xeon, Intel Xeon 6975P-C).", "r²SCAN+rVV10 relaxations of a molecule in the DFT code, from several shapes and spins (2 atoms): 830 s on 8 vCPUs (Intel Xeon).", "search for the step's paths with the learned potential PET-MAD and D3(BJ), 2 runs (66 atoms): 293 to 1,069 s each on 16 vCPUs (AMD EPYC, Intel Xeon).", "starts for a second search with the learned potential PET-MAD and D3(BJ), 2 runs (66 atoms): 104 to 117 s each on 8 vCPUs (AMD EPYC).", "searches for saddles and their ends with a learned potential, and not DFT, 9 runs (66 atoms): 2 to 51 s each on one shared H100.", "single points on a second search's paths with the learned potential PET-MAD and D3(BJ), 2 runs (66 atoms): 40 to 62 s each on 4 vCPUs (AMD EPYC).", "r²SCAN+rVV10 search for saddles and their ends in the DFT code, with the learned potential PET-MAD choosing the steps, 2 runs (66 atoms): 6,538 to 20,192 s each on 16 vCPUs (AMD EPYC, Intel Xeon).", "r²SCAN+rVV10 relaxation of a molecule in the DFT code, with the learned potential PET-MAD choosing the steps, 3 runs (2 atoms): 44 to 93 s each on 8 vCPUs (Intel Xeon).", "r²SCAN+rVV10 single point of a molecule in the DFT code, with a search for lower electronic states, 3 runs (2 atoms): 31 to 65 s each on 8 vCPUs (Intel Xeon).", "rev-vdW-DF2 single point of a molecule in the DFT code, with a search for lower electronic states, 2 runs (2 atoms): 22 to 39 s each on 8 vCPUs (AMD EPYC, Intel Xeon).", "RPBE single point of a molecule in the DFT code, with a search for lower electronic states, 2 runs (2 atoms): 13 to 31 s each on 8 vCPUs (AMD EPYC, Intel Xeon).", "rev-vdW-DF2 single point, with a search for lower electronic states, 5 runs (66 atoms): 293 to 1,161 s each on 16 vCPUs (AMD EPYC, AMD EPYC 9755, Intel Xeon).", "RPBE single point, with a search for lower electronic states, 5 runs (66 atoms): 281 to 890 s each on 16 vCPUs (AMD EPYC, AMD EPYC 9755, Intel Xeon).", "rev-vdW-DF2 single points on 5 structures in the DFT code, with a search for lower electronic states, 2 runs (66 atoms): 2,647 to 3,038 s each on 16 vCPUs (AMD EPYC, Intel Xeon).", "RPBE single points on 5 structures in the DFT code, with a search for lower electronic states, 2 runs (66 atoms): 1,946 to 2,008 s each on 16 vCPUs (AMD EPYC, Intel Xeon 6975P-C).", "r²SCAN+rVV10 force constants by finite differences in the DFT code, 14 runs (64 to 66 atoms): 835 to 4,067 s each on 16 vCPUs (AMD EPYC, AMD EPYC 9755, Intel Xeon).", "r²SCAN+rVV10 force constants by finite differences in the DFT code, 2 runs (2 atoms): 77 to 129 s each on 8 vCPUs (AMD EPYC, Intel Xeon).", "relaxations with a learned potential, and not DFT (66 atoms): 1 s on one shared H100.", "r²SCAN+rVV10 rough relaxation of a proposed saddle across its mode in the DFT code, with the learned potential PET-MAD choosing the steps, 3 runs (66 atoms): 114 to 248 s each on 16 vCPUs (AMD EPYC, AMD EPYC 9755)."]}